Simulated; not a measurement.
{"formula": "Tl4Mg3SnF12", "space_group": "Im-3m", "property": "orbital make-up of the electronic states", "method": {"name": "r²SCAN, with Löwdin's projections of the states", "program": "our DFT code", "known_error": "In our tests on 61 crystals, our DFT code and VASP agreed within 0.05 eV on a centre and 1 point on a share nine times in ten, but another choice of orbitals often changes a share by 10 to 60% of itself, and typically moves a centre by 0.1 eV, or by 0.3 for an early metal's d and 0.7 for a metal's p."}, "notes": ["Our DFT code projects the states on free atoms' orbitals, made orthogonal by Löwdin's method, and our own script averages over energy, so counts and shares are approximate.", "A shell's centre is the mean energy of the middle 80% of its filled states, over all its element's atoms, and its marks are the means around their 10% and 90% points. Its count includes its share of the bonds, so a formally empty shell has one too.", "What a shell has below the lowest energy that is counted, as in the 2s bands of N, O and F, is left out, so its count can be short.", "Energies are from the valence-band top, and states are counted down to −12 eV, or −17 for Tl 6s and Sn 5s. A shell may have gaps between its marks, so its centre is a mean and needn't be a level. Weight in a distant band can pull a mark far out, and the centre too.", "The shares of the highest filled and the lowest empty state are means over any states that are degenerate with them. Those within 0.3 eV can differ, since a flatter band nearby can outweigh that state.", "The rest of the states lies in shells that aren't named, such as most elements' outer s, or in no orbital, as between the atoms. Most metals' empty p shells aren't projected on, so their neighbours' counts and shares take in part of that weight.", "These states are calculated without spin–orbit coupling, which would split Sn 5p and Tl 6p.", "The remaining notes are on the crystal's structure and ground state.", "Without spin–orbit coupling, the gap in r²SCAN of a halide of Tl or Pb is typically about 10% too narrow.", "With spin–orbit coupling a gap in r²SCAN is usually too narrow, so it needn't be nearer the real one than the gap without."], "values": {"filled_shells": {"Tl 6s": {"electrons_per_atom": 1.9, "centre_eV": -3.19, "lower_mark_eV": -5.7, "upper_mark_eV": -1.5}, "Tl 6p": {"electrons_per_atom": 0.5, "centre_eV": -4.26, "lower_mark_eV": -5.6, "upper_mark_eV": -2.2}, "Sn 5s": {"electrons_per_atom": 1.7, "centre_eV": -3.04, "lower_mark_eV": -7.5, "upper_mark_eV": 0.0}, "Sn 5p": {"electrons_per_atom": 0.8, "centre_eV": -5.63, "lower_mark_eV": -5.9, "upper_mark_eV": -4.3}, "F 2p": {"electrons_per_atom": 5.7, "centre_eV": -3.94, "lower_mark_eV": -5.5, "upper_mark_eV": -2.6}}, "shares_within_0.3_eV_of_the_valence_band_top_percent": {"Sn 5s": 49, "F 2p": 39, "Tl 6p": 4, "Tl 6s": 4, "the rest": 4}, "shares_within_0.3_eV_of_the_conduction_band_bottom_percent": {"Tl 6p": 57, "Sn 5p": 21, "F 2p": 12, "Sn 5s": 1, "Tl 6s": 1, "the rest": 9}, "shares_of_the_highest_filled_state_percent": {"Sn 5s": 51, "F 2p": 38, "Tl 6s": 4, "Tl 6p": 3, "the rest": 4}, "shares_of_the_lowest_empty_state_percent": {"Tl 6p": 83, "F 2p": 3, "the rest": 14}}, "structure": {"cell": {"a": 8.453}, "sites": [["Tl", "8c", 0.25, 0.25, 0.25], ["Mg", "6b", 0, 0.5, 0.5], ["Sn", "2a", 0, 0, 0], ["F", "12d", 0.25, 0, 0.5], ["F", "12e", 0.2739, 0, 0]], "relaxed_in": "r²SCAN", "starting_structure": "a calculated one from the Alexandria database"}, "ground_state": {"method": "r²SCAN", "program": "our DFT code", "energy_above_hull_meV_per_atom": 55, "magnetic_order": "none"}, "run_times": {"this_property": ["Our DFT code, r²SCAN single point with density of states (20 atoms, 5×5×5 k-mesh, 10×10×10 k-mesh for the density of states): 21 s on 16 vCPUs (Intel Xeon)."]}}